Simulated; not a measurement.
{"material": "amorphous Ti₀.₇Al₀.₃O₁.₁₃N₀.₄₈ on GaN", "family": "amorphous insulators on GaN and silicon carbide", "design": {"channel": "GaN", "host": "Ti", "guest": "Al", "share": 0.3, "nitrogen": 0.3}, "what": "one periodic stack of amorphous Ti₀.₇Al₀.₃O₁.₁₃N₀.₄₈ and GaN(0001), with two interfaces", "formula": "Al14Ga120Ti32H18N144O58", "method": "Quenched from the melt with the learned potential PET-MAD, and partly relaxed in r²SCAN with the channel's inner planes held. The barriers use this stack's line-up, HSE06 edges for the channel, and dielectric-dependent PBE0 edges for the vibrating glass. The channel is two mirrored halves, whose backs are capped with hydrogen and face each other across a gap.", "check_against_measurements": {"summary": "Barriers for holes were compared with 18 photoemission values from three groups, mostly of simple oxides on GaN. A change of insulator within one group's values was 0.63 eV off, against 1.03 eV for predicting no change, but among the metal oxides alone it was hardly better than predicting no change. Barriers for electrons failed the same check (1.6 eV off, no better than no change), and oxynitrides, the interface's own dipole and the other properties are unchecked.", "properties": {"barrier for holes": {"bar": "missed, with an error in a change of 0.63 eV, where 0.5 was allowed and predicting no change gives 1.03", "least_change_taken_as_resolved": "0.65 eV"}}, "failed": {"barrier for electrons": "an error in a change of 1.63 eV, against a bar of 0.50 and 1.60 for predicting no change"}}, "known_limit": "Against 12 measured cases on GaN and SiC, ten of this method's conduction edges were within about 0.8 eV, as often high as low. MgO's was about 3 eV too low, and that of an oxide of Al and Ti 1.5 eV too high. So a change in the barrier for electrons between insulators was no better than predicting none.", "caveats": ["By our own rule, a cell is partly crystallised if its cations' strongest Bragg peak is over half a perfect crystal's. Glassy ones have 0.15 to 0.4 of it, and some lie between.", "The hybrid's gaps of these glasses can miss those of real films by about 2 eV either way. Silica's is 9.9 eV against a measured 8.9 (Afanas'ev and Stesmans, 2000), and MgO's barriers on GaN are 2.3 eV for holes and 0.1 for electrons, against a measured 1.2 and 2.8 (Supardan and colleagues, 2019)."], "why_null": "On GaN, this method put the conduction edge about 3 eV too low for MgO, and 1.5 eV too high for an oxide of Al and Ti, so it gives no barrier for electrons for insulators like those.", "against_photoemission": "This very pair wasn't compared. In the check's TiO₂ on GaN, the insulator's conduction edge over the channel's valence edge is 0.53 eV above one group's measured value, and the barrier for holes is 0.34 eV above one group's measured value. Nitrogen moves the valence edge, and this design may miss by another amount.", "quench_ps": 13.8, "partly_crystallised": false, "strongest_bragg_peak_of_the_cations": 0.267, "barriers_ev": {"electrons": null, "holes": -0.007}, "r2scan_gap_at_one_k_point_ev": 1.704, "largest_force_left_ev_angstrom": 0.063, "structure_from_learned_potential": {"lattice_angstrom": [[9.567, 5.524, 0.0], [-9.567, 5.524, 0.0], [0.0, 0.0, 45.698]], "sites_fractional": [["Ga", 0.9938, 0.5006, 0.6113], ["Ga", 0.1669, 0.837, 0.6112], ["Ga", 0.9902, 0.9899, 0.6175], ["Ga", 0.1603, 0.3327, 0.6147], ["Ga", 0.3307, 0.6656, 0.6115], ["Ga", 0.3301, 0.1664, 0.614], ["Ga", 0.495, 0.5011, 0.6152], ["Ga", 0.6583, 0.8313, 0.6159], ["Ga", 0.496, 0.9981, 0.6144], ["Ga", 0.6599, 0.3293, 0.611], ["Ga", 0.8274, 0.6637, 0.6105], ["Ga", 0.8298, 0.1678, 0.6156], ["N", 0.1628, 0.6666, 0.599], ["N", 0.3337, 0.0026, 0.5988], ["N", 0.1578, 0.1613, 0.6025], ["N", 0.3257, 0.4969, 0.5991], ["N", 0.4963, 0.8338, 0.5995], ["N", 0.4946, 0.3336, 0.6001], ["N", 0.661, 0.6683, 0.6], ["N", 0.8287, 0.9993, 0.6025], ["N", 0.6633, 0.1628, 0.5997], ["N", 0.8264, 0.4963, 0.5979], ["N", 0.9972, 0.832, 0.5995], ["N", 0.994, 0.3321, 0.6001], ["Ga", 0.1665, 0.6667, 0.5564], ["Ga", 0.3344, 0.0009, 0.5566], ["Ga", 0.165, 0.1656, 0.5583], ["Ga", 0.3324, 0.4992, 0.557], ["Ga", 0.5003, 0.8339, 0.557], ["Ga", 0.4988, 0.3337, 0.5572], ["Ga", 0.6647, 0.6669, 0.5573], ["Ga", 0.8328, 0.9998, 0.5585], ["Ga", 0.6666, 0.1656, 0.5571], ["Ga", 0.8326, 0.4994, 0.5559], ["Ga", 0.9999, 0.8341, 0.5568], ["Ga", 0.9993, 0.3325, 0.5572], ["N", 0.0, 0.5, 0.5431], ["N", 0.1667, 0.8333, 0.5431], ["N", 0.0, 0.0, 0.5431], ["N", 0.1667, 0.3333, 0.5431], ["N", 0.3333, 0.6667, 0.5431], ["N", 0.3333, 0.1667, 0.5431], ["N", 0.5, 0.5, 0.5431], ["N", 0.6667, 0.8333, 0.5431], ["N", 0.5, 0.0, 0.5431], ["N", 0.6667, 0.3333, 0.5431], ["N", 0.8333, 0.6667, 0.5431], ["N", 0.8333, 0.1667, 0.5431], ["Ga", 0.0, 0.5, 0.5003], ["Ga", 0.1667, 0.8333, 0.5003], ["Ga", 0.0, 0.0, 0.5003], ["Ga", 0.1667, 0.3333, 0.5003], ["Ga", 0.3333, 0.6667, 0.5003], ["Ga", 0.3333, 0.1667, 0.5003], ["Ga", 0.5, 0.5, 0.5003], ["Ga", 0.6667, 0.8333, 0.5003], ["Ga", 0.5, 0.0, 0.5003], ["Ga", 0.6667, 0.3333, 0.5003], ["Ga", 0.8333, 0.6667, 0.5003], ["Ga", 0.8333, 0.1667, 0.5003], ["N", 0.1667, 0.6667, 0.4863], ["N", 0.3333, 1.0, 0.4863], ["N", 0.1667, 0.1667, 0.4863], ["N", 0.3333, 0.5, 0.4863], ["N", 0.5, 0.8333, 0.4863], ["N", 0.5, 0.3333, 0.4863], ["N", 0.6667, 0.6667, 0.4863], ["N", 0.8333, 1.0, 0.4863], ["N", 0.6667, 0.1667, 0.4863], ["N", 0.8333, 0.5, 0.4863], ["N", 0.0, 0.8333, 0.4863], ["N", 1.0, 0.3333, 0.4863], ["Ga", 0.1667, 0.6667, 0.4435], ["Ga", 0.3333, 1.0, 0.4435], ["Ga", 0.1667, 0.1667, 0.4435], ["Ga", 0.3333, 0.5, 0.4435], ["Ga", 0.5, 0.8333, 0.4435], ["Ga", 0.5, 0.3333, 0.4435], ["Ga", 0.6667, 0.6667, 0.4435], ["Ga", 0.8333, 1.0, 0.4435], ["Ga", 0.6667, 0.1667, 0.4435], ["Ga", 0.8333, 0.5, 0.4435], ["Ga", 0.0, 0.8333, 0.4435], ["Ga", 1.0, 0.3333, 0.4435], ["N", 0.0, 0.5, 0.4295], ["N", 0.1667, 0.8333, 0.4295], ["N", 0.0, 0.0, 0.4295], ["N", 0.1667, 0.3333, 0.4295], ["N", 0.3333, 0.6667, 0.4295], ["N", 0.3333, 0.1667, 0.4295], ["N", 0.5, 0.5, 0.4295], ["N", 0.6667, 0.8333, 0.4295], ["N", 0.5, 0.0, 0.4295], ["N", 0.6667, 0.3333, 0.4295], ["N", 0.8333, 0.6667, 0.4295], ["N", 0.8333, 0.1667, 0.4295], ["Ga", 0.0, 0.5, 0.3866], ["Ga", 0.1667, 0.8333, 0.3866], ["Ga", 0.0, 0.0, 0.3866], ["Ga", 0.1667, 0.3333, 0.3866], ["Ga", 0.3333, 0.6667, 0.3866], ["Ga", 0.3333, 0.1667, 0.3866], ["Ga", 0.5, 0.5, 0.3866], ["Ga", 0.6667, 0.8333, 0.3866], ["Ga", 0.5, 0.0, 0.3866], ["Ga", 0.6667, 0.3333, 0.3866], ["Ga", 0.8333, 0.6667, 0.3866], ["Ga", 0.8333, 0.1667, 0.3866], ["N", 0.1667, 0.6667, 0.3726], ["N", 0.3333, 1.0, 0.3726], ["N", 0.1667, 0.1667, 0.3726], ["N", 0.3333, 0.5, 0.3726], ["N", 0.5, 0.8333, 0.3726], ["N", 0.5, 0.3333, 0.3726], ["N", 0.6667, 0.6667, 0.3726], ["N", 0.8333, 1.0, 0.3726], ["N", 0.6667, 0.1667, 0.3726], ["N", 0.8333, 0.5, 0.3726], ["N", 0.0, 0.8333, 0.3726], ["N", 1.0, 0.3333, 0.3726], ["H", 0.3333, 1.0, 0.3503], ["H", 0.1667, 0.1667, 0.3503], ["H", 0.3333, 0.5, 0.3503], ["H", 0.5, 0.8333, 0.3503], ["H", 0.6667, 0.6667, 0.3503], ["H", 0.6667, 0.1667, 0.3503], ["H", 0.8333, 0.5, 0.3503], ["H", 0.0, 0.8333, 0.3503], ["H", 1.0, 0.3333, 0.3503], ["Ga", 0.0, 0.5007, 0.0], ["Ga", 0.1699, 0.8372, 0.0044], ["Ga", 0.0067, 0.0118, 0.0027], ["Ga", 0.1762, 0.3433, 0.9964], ["Ga", 0.3321, 0.672, 0.998], ["Ga", 0.3377, 0.1717, 0.0009], ["Ga", 0.5083, 0.5015, 0.9998], ["Ga", 0.6684, 0.8329, 0.0023], ["Ga", 0.5069, 0.0031, 0.0004], ["Ga", 0.6672, 0.3304, 0.9954], ["Ga", 0.8371, 0.6783, 0.998], ["Ga", 0.8403, 0.1695, 0.0001], ["N", 0.1662, 0.667, 0.0145], ["N", 0.3401, 0.0047, 0.0143], ["N", 0.1746, 0.1787, 0.0144], ["N", 0.3407, 0.5079, 0.0119], ["N", 0.4997, 0.8338, 0.0143], ["N", 0.5069, 0.3343, 0.0145], ["N", 0.6712, 0.6683, 0.0147], ["N", 0.8348, 0.0011, 0.0147], ["N", 0.6726, 0.1701, 0.0135], ["N", 0.832, 0.5047, 0.0108], ["N", 0.0026, 0.8402, 0.015], ["N", 0.0081, 0.3381, 0.014], ["Ga", 0.1668, 0.6655, 0.0572], ["Ga", 0.3353, 0.0017, 0.0572], ["Ga", 0.1686, 0.1697, 0.0569], ["Ga", 0.3341, 0.5007, 0.0556], ["Ga", 0.4991, 0.8329, 0.0568], ["Ga", 0.502, 0.3337, 0.0566], ["Ga", 0.6673, 0.6662, 0.057], ["Ga", 0.8332, 0.0004, 0.0573], ["Ga", 0.6677, 0.1681, 0.0563], ["Ga", 0.8321, 0.5001, 0.0552], ["Ga", 0.999, 0.8334, 0.0574], ["Ga", 0.0019, 0.3339, 0.0564], ["N", 0.0, 0.5, 0.0708], ["N", 0.1667, 0.8333, 0.0708], ["N", 0.0, 0.0, 0.0708], ["N", 0.1667, 0.3333, 0.0708], ["N", 0.3333, 0.6667, 0.0708], ["N", 0.3333, 0.1667, 0.0708], ["N", 0.5, 0.5, 0.0708], ["N", 0.6667, 0.8333, 0.0708], ["N", 0.5, 0.0, 0.0708], ["N", 0.6667, 0.3333, 0.0708], ["N", 0.8333, 0.6667, 0.0708], ["N", 0.8333, 0.1667, 0.0708], ["Ga", 0.0, 0.5, 0.1137], ["Ga", 0.1667, 0.8333, 0.1137], ["Ga", 0.0, 0.0, 0.1137], ["Ga", 0.1667, 0.3333, 0.1137], ["Ga", 0.3333, 0.6667, 0.1137], ["Ga", 0.3333, 0.1667, 0.1137], ["Ga", 0.5, 0.5, 0.1137], ["Ga", 0.6667, 0.8333, 0.1137], ["Ga", 0.5, 0.0, 0.1137], ["Ga", 0.6667, 0.3333, 0.1137], ["Ga", 0.8333, 0.6667, 0.1137], ["Ga", 0.8333, 0.1667, 0.1137], ["N", 0.1667, 0.6667, 0.1277], ["N", 0.3333, 1.0, 0.1277], ["N", 0.1667, 0.1667, 0.1277], ["N", 0.3333, 0.5, 0.1277], ["N", 0.5, 0.8333, 0.1277], ["N", 0.5, 0.3333, 0.1277], ["N", 0.6667, 0.6667, 0.1277], ["N", 0.8333, 1.0, 0.1277], ["N", 0.6667, 0.1667, 0.1277], ["N", 0.8333, 0.5, 0.1277], ["N", 0.0, 0.8333, 0.1277], ["N", 1.0, 0.3333, 0.1277], ["Ga", 0.1667, 0.6667, 0.1705], ["Ga", 0.3333, 1.0, 0.1705], ["Ga", 0.1667, 0.1667, 0.1705], ["Ga", 0.3333, 0.5, 0.1705], ["Ga", 0.5, 0.8333, 0.1705], ["Ga", 0.5, 0.3333, 0.1705], ["Ga", 0.6667, 0.6667, 0.1705], ["Ga", 0.8333, 1.0, 0.1705], ["Ga", 0.6667, 0.1667, 0.1705], ["Ga", 0.8333, 0.5, 0.1705], ["Ga", 0.0, 0.8333, 0.1705], ["Ga", 1.0, 0.3333, 0.1705], ["N", 0.0, 0.5, 0.1845], ["N", 0.1667, 0.8333, 0.1845], ["N", 0.0, 0.0, 0.1845], ["N", 0.1667, 0.3333, 0.1845], ["N", 0.3333, 0.6667, 0.1845], ["N", 0.3333, 0.1667, 0.1845], ["N", 0.5, 0.5, 0.1845], ["N", 0.6667, 0.8333, 0.1845], ["N", 0.5, 0.0, 0.1845], ["N", 0.6667, 0.3333, 0.1845], ["N", 0.8333, 0.6667, 0.1845], ["N", 0.8333, 0.1667, 0.1845], ["Ga", 0.0, 0.5, 0.2273], ["Ga", 0.1667, 0.8333, 0.2273], ["Ga", 0.0, 0.0, 0.2273], ["Ga", 0.1667, 0.3333, 0.2273], ["Ga", 0.3333, 0.6667, 0.2273], ["Ga", 0.3333, 0.1667, 0.2273], ["Ga", 0.5, 0.5, 0.2273], ["Ga", 0.6667, 0.8333, 0.2273], ["Ga", 0.5, 0.0, 0.2273], ["Ga", 0.6667, 0.3333, 0.2273], ["Ga", 0.8333, 0.6667, 0.2273], ["Ga", 0.8333, 0.1667, 0.2273], ["N", 0.1667, 0.6667, 0.2413], ["N", 0.3333, 1.0, 0.2413], ["N", 0.1667, 0.1667, 0.2413], ["N", 0.3333, 0.5, 0.2413], ["N", 0.5, 0.8333, 0.2413], ["N", 0.5, 0.3333, 0.2413], ["N", 0.6667, 0.6667, 0.2413], ["N", 0.8333, 1.0, 0.2413], ["N", 0.6667, 0.1667, 0.2413], ["N", 0.8333, 0.5, 0.2413], ["N", 0.0, 0.8333, 0.2413], ["N", 1.0, 0.3333, 0.2413], ["H", 0.3333, 1.0, 0.2637], ["H", 0.1667, 0.1667, 0.2637], ["H", 0.3333, 0.5, 0.2637], ["H", 0.5, 0.8333, 0.2637], ["H", 0.6667, 0.6667, 0.2637], ["H", 0.6667, 0.1667, 0.2637], ["H", 0.8333, 0.5, 0.2637], ["H", 0.0, 0.8333, 0.2637], ["H", 1.0, 0.3333, 0.2637], ["Al", 0.4723, 0.6788, 0.8821], ["Al", 0.8754, 0.7767, 0.8233], ["O", 0.6369, 0.9934, 0.7989], ["O", 0.3608, 0.3562, 0.705], ["O", 0.6392, 0.8028, 0.9626], ["N", 0.4932, 0.1026, 0.8451], ["O", 0.6573, 0.4123, 0.8597], ["O", 0.7055, 0.6438, 0.8113], ["O", 0.5133, 0.9792, 0.9595], ["O", 0.3644, 0.8634, 0.807], ["Ti", 0.8289, 0.2836, 0.9361], ["Ti", 0.2461, 0.8037, 0.9349], ["O", 0.5338, 0.5849, 0.8607], ["Ti", 0.7437, 0.78, 0.9283], ["N", 0.5821, 0.5581, 0.75], ["O", 0.7062, 0.5096, 0.6992], ["Ti", 0.0297, 0.1839, 0.9382], ["O", 0.1573, 0.8518, 0.9641], ["O", 0.828, 0.1935, 0.6572], ["O", 0.2923, 0.0916, 0.8003], ["O", 0.8992, 0.932, 0.808], ["Al", 0.5567, 0.2895, 0.8308], ["N", 0.4038, 0.7607, 0.8554], ["N", 0.0942, 0.8926, 0.9105], ["O", 0.7066, 0.3771, 0.7497], ["O", 0.3278, 0.1333, 0.654], ["N", 0.1359, 0.1981, 0.9033], ["Ti", 0.5532, 0.5376, 0.711], ["O", 0.4022, 0.7542, 0.7549], ["O", 0.0001, 0.4877, 0.9595], ["N", 0.587, 0.8075, 0.9094], ["Ti", 0.3326, 0.006, 0.6756], ["O", 0.9834, 0.5246, 0.652], ["O", 0.1628, 0.1761, 0.7508], ["O", 0.9168, 0.3608, 0.8332], ["N", 0.1291, 0.5666, 0.7926], ["O", 0.8052, 0.6291, 0.6503], ["Al", 0.3382, 0.9768, 0.784], ["N", 0.7334, 0.9009, 0.7584], ["N", 0.2774, 0.7938, 0.702], ["Ti", 0.3136, 0.4614, 0.6771], ["Ti", 0.8617, 0.7692, 0.6791], ["O", 0.1829, 0.5242, 0.8421], ["O", 0.5363, 0.1703, 0.7039], ["N", 0.4773, 0.3794, 0.8088], ["O", 0.6204, 0.8231, 0.6559], ["Ti", 0.3576, 0.0388, 0.8774], ["O", 0.6885, 0.9795, 0.8551], ["O", 0.9988, 0.3489, 0.9142], ["Ti", 0.8491, 0.4756, 0.8381], ["O", 0.9293, 0.5605, 0.873], ["O", 0.2391, 0.0237, 0.7103], ["N", 0.7055, 0.1324, 0.9108], ["Ti", 0.8681, 0.5439, 0.7283], ["N", 0.4257, 0.6321, 0.7039], ["O", 0.1965, 0.8058, 0.8632], ["Ti", 0.5015, 0.3232, 0.9414], ["O", 0.177, 0.8556, 0.7662], ["Ti", 0.1416, 0.8105, 0.7235], ["Al", 0.5533, 0.2141, 0.7418], ["Al", 0.6027, 0.5015, 0.8836], ["O", 0.4357, 0.6276, 0.8053], ["O", 0.3884, 0.9232, 0.911], ["Al", 0.289, 0.1957, 0.7245], ["O", 0.9447, 0.9212, 0.656], ["O", 0.4546, 0.4022, 0.9065], ["N", 0.1889, 0.3633, 0.9526], ["Ti", 0.565, 0.915, 0.7534], ["Ti", 0.5336, 0.9599, 0.8348], ["N", 0.9846, 0.7181, 0.6983], ["Ti", 0.2686, 0.6165, 0.7294], ["Ti", 0.0498, 0.6715, 0.7798], ["N", 0.3173, 0.7003, 0.9557], ["O", 0.1343, 0.3411, 0.6551], ["O", 0.9852, 0.2364, 0.7116], ["Ti", 0.7256, 0.9912, 0.8943], ["N", 0.6532, 0.2881, 0.9527], ["N", 0.296, 0.546, 0.8994], ["Ti", 0.9832, 0.3367, 0.6817], ["Al", 0.7403, 0.7441, 0.7475], ["O", 0.3568, 0.1897, 0.9608], ["N", 0.0586, 0.6135, 0.74], ["Ti", 0.6486, 0.1686, 0.6746], ["Al", 0.8052, 0.4833, 0.6696], ["Ti", 0.0312, 0.7492, 0.8802], ["O", 0.7349, 0.7524, 0.7081], ["O", 0.3198, 0.6819, 0.6526], ["Al", 0.2837, 0.3769, 0.9106], ["O", 0.7257, 0.6407, 0.9049], ["N", 0.873, 0.1782, 0.9597], ["Al", 0.0343, 0.8904, 0.9477], ["O", 0.4179, 0.2453, 0.7519], ["O", 0.5458, 0.4833, 0.9613], ["Ti", 0.1646, 0.6739, 0.6707], ["N", 0.5033, 0.0116, 0.657], ["O", 0.4605, 0.1717, 0.9069], ["N", 0.8722, 0.9592, 0.9104], ["N", 0.8487, 0.6516, 0.7598], ["Ti", 0.0606, 0.0189, 0.8878], ["O", 0.2005, 0.4488, 0.7467], ["O", 0.1311, 0.6569, 0.911], ["O", 0.7102, 0.379, 0.8076], ["Ti", 0.4954, 0.8087, 0.6825], ["Ti", 0.1414, 0.4981, 0.9353], ["Ti", 0.2244, 0.6385, 0.8735], ["Al", 0.5069, 0.8209, 0.9447], ["Ti", 0.3111, 0.6731, 0.8148], ["O", 0.2314, 0.0797, 0.8654], ["Ti", 0.063, 0.3822, 0.8088], ["O", 0.9493, 0.8355, 0.8591], ["O", 0.1946, 0.8478, 0.652], ["O", 0.5847, 0.9407, 0.7123], ["Ti", 0.6761, 0.4947, 0.7778], ["Ti", 0.0611, 0.2649, 0.7493], ["O", 0.1466, 0.5146, 0.6934], ["Al", 0.5435, 0.0994, 0.9293], ["O", 0.6738, 0.325, 0.6519], ["O", 0.1915, 0.3161, 0.8046], ["N", 0.9408, 0.2198, 0.7809], ["O", 0.492, 0.0502, 0.7601], ["Al", 0.5278, 0.5571, 0.8221], ["O", 0.851, 0.3872, 0.6968], ["O", 0.0432, 0.0427, 0.9622], ["N", 0.4515, 0.4951, 0.6542], ["Ti", 0.3091, 0.2532, 0.7892], ["O", 0.8639, 0.7576, 0.9589], ["O", 0.9463, 0.6571, 0.8165], ["Ti", 0.8165, 0.0187, 0.7907]]}, "structure_after_r2scan": {"lattice_angstrom": [[9.567, 5.524, 0.0], [-9.567, 5.524, 0.0], [0.0, 0.0, 45.698]], "sites_fractional": [["Ga", 0.9941, 0.5, 0.6116], ["Ga", 0.1666, 0.8349, 0.6114], ["Ga", 0.9904, 0.9886, 0.6178], ["Ga", 0.1605, 0.3313, 0.6149], ["Ga", 0.3312, 0.6644, 0.6116], ["Ga", 0.3298, 0.1647, 0.6143], ["Ga", 0.4947, 0.4989, 0.6154], ["Ga", 0.6583, 0.8298, 0.6165], ["Ga", 0.4964, 0.9972, 0.6147], ["Ga", 0.6604, 0.3284, 0.6113], ["Ga", 0.8274, 0.6624, 0.6113], ["Ga", 0.8302, 0.1666, 0.6156], ["N", 0.1633, 0.6654, 0.599], ["N", 0.3334, 0.0009, 0.5989], ["N", 0.1579, 0.1602, 0.6025], ["N", 0.3261, 0.4957, 0.5992], ["N", 0.4969, 0.8327, 0.5997], ["N", 0.4947, 0.3315, 0.6], ["N", 0.6614, 0.6668, 0.6002], ["N", 0.8288, 0.9978, 0.6026], ["N", 0.6639, 0.1622, 0.5998], ["N", 0.8268, 0.4958, 0.5982], ["N", 0.9968, 0.8304, 0.5998], ["N", 0.9944, 0.3316, 0.6002], ["Ga", 0.1666, 0.6666, 0.5565], ["Ga", 0.3345, 0.0008, 0.5568], ["Ga", 0.165, 0.1653, 0.5584], ["Ga", 0.3324, 0.499, 0.5571], ["Ga", 0.5004, 0.834, 0.5572], ["Ga", 0.4988, 0.3334, 0.5573], ["Ga", 0.6649, 0.6669, 0.5575], ["Ga", 0.8327, 0.9995, 0.5587], ["Ga", 0.6666, 0.1654, 0.5572], ["Ga", 0.8326, 0.4995, 0.5561], ["Ga", 0.9998, 0.8338, 0.5571], ["Ga", 0.9993, 0.3325, 0.5574], ["N", 0.0, 0.5, 0.5431], ["N", 0.1667, 0.8333, 0.5431], ["N", 0.0, 0.0, 0.5431], ["N", 0.1667, 0.3333, 0.5431], ["N", 0.3333, 0.6667, 0.5431], ["N", 0.3333, 0.1667, 0.5431], ["N", 0.5, 0.5, 0.5431], ["N", 0.6667, 0.8333, 0.5431], ["N", 0.5, 0.0, 0.5431], ["N", 0.6667, 0.3333, 0.5431], ["N", 0.8333, 0.6667, 0.5431], ["N", 0.8333, 0.1667, 0.5431], ["Ga", 0.0, 0.5, 0.5003], ["Ga", 0.1667, 0.8333, 0.5003], ["Ga", 0.0, 0.0, 0.5003], ["Ga", 0.1667, 0.3333, 0.5003], ["Ga", 0.3333, 0.6667, 0.5003], ["Ga", 0.3333, 0.1667, 0.5003], ["Ga", 0.5, 0.5, 0.5003], ["Ga", 0.6667, 0.8333, 0.5003], ["Ga", 0.5, 0.0, 0.5003], ["Ga", 0.6667, 0.3333, 0.5003], ["Ga", 0.8333, 0.6667, 0.5003], ["Ga", 0.8333, 0.1667, 0.5003], ["N", 0.1667, 0.6667, 0.4863], ["N", 0.3333, 1.0, 0.4863], ["N", 0.1667, 0.1667, 0.4863], ["N", 0.3333, 0.5, 0.4863], ["N", 0.5, 0.8333, 0.4863], ["N", 0.5, 0.3333, 0.4863], ["N", 0.6667, 0.6667, 0.4863], ["N", 0.8333, 1.0, 0.4863], ["N", 0.6667, 0.1667, 0.4863], ["N", 0.8333, 0.5, 0.4863], ["N", 0.0, 0.8333, 0.4863], ["N", 1.0, 0.3333, 0.4863], ["Ga", 0.1667, 0.6667, 0.4435], ["Ga", 0.3333, 1.0, 0.4435], ["Ga", 0.1667, 0.1667, 0.4435], ["Ga", 0.3333, 0.5, 0.4435], ["Ga", 0.5, 0.8333, 0.4435], ["Ga", 0.5, 0.3333, 0.4435], ["Ga", 0.6667, 0.6667, 0.4435], ["Ga", 0.8333, 1.0, 0.4435], ["Ga", 0.6667, 0.1667, 0.4435], ["Ga", 0.8333, 0.5, 0.4435], ["Ga", 0.0, 0.8333, 0.4435], ["Ga", 1.0, 0.3333, 0.4435], ["N", 0.0, 0.5, 0.4295], ["N", 0.1667, 0.8333, 0.4295], ["N", 0.0, 0.0, 0.4295], ["N", 0.1667, 0.3333, 0.4295], ["N", 0.3333, 0.6667, 0.4295], ["N", 0.3333, 0.1667, 0.4295], ["N", 0.5, 0.5, 0.4295], ["N", 0.6667, 0.8333, 0.4295], ["N", 0.5, 0.0, 0.4295], ["N", 0.6667, 0.3333, 0.4295], ["N", 0.8333, 0.6667, 0.4295], ["N", 0.8333, 0.1667, 0.4295], ["Ga", 0.0, 0.5, 0.3866], ["Ga", 0.1667, 0.8333, 0.3866], ["Ga", 0.0, 0.0, 0.3866], ["Ga", 0.1667, 0.3333, 0.3866], ["Ga", 0.3333, 0.6667, 0.3866], ["Ga", 0.3333, 0.1667, 0.3866], ["Ga", 0.5, 0.5, 0.3866], ["Ga", 0.6667, 0.8333, 0.3866], ["Ga", 0.5, 0.0, 0.3866], ["Ga", 0.6667, 0.3333, 0.3866], ["Ga", 0.8333, 0.6667, 0.3866], ["Ga", 0.8333, 0.1667, 0.3866], ["N", 0.1667, 0.6667, 0.3726], ["N", 0.3333, 1.0, 0.3726], ["N", 0.1667, 0.1667, 0.3726], ["N", 0.3333, 0.5, 0.3726], ["N", 0.5, 0.8333, 0.3726], ["N", 0.5, 0.3333, 0.3726], ["N", 0.6667, 0.6667, 0.3726], ["N", 0.8333, 1.0, 0.3726], ["N", 0.6667, 0.1667, 0.3726], ["N", 0.8333, 0.5, 0.3726], ["N", 0.0, 0.8333, 0.3726], ["N", 1.0, 0.3333, 0.3726], ["H", 0.3333, 1.0, 0.3503], ["H", 0.1667, 0.1667, 0.3503], ["H", 0.3333, 0.5, 0.3503], ["H", 0.5, 0.8333, 0.3503], ["H", 0.6667, 0.6667, 0.3503], ["H", 0.6667, 0.1667, 0.3503], ["H", 0.8333, 0.5, 0.3503], ["H", 0.0, 0.8333, 0.3503], ["H", 1.0, 0.3333, 0.3503], ["Ga", 0.0012, 0.5001, 0.0005], ["Ga", 0.1708, 0.8362, 0.0045], ["Ga", 0.007, 0.01, 0.0029], ["Ga", 0.1762, 0.342, 0.9963], ["Ga", 0.3336, 0.6704, 0.9983], ["Ga", 0.3381, 0.1706, 0.0011], ["Ga", 0.5091, 0.4997, 0.9995], ["Ga", 0.6699, 0.832, 0.0023], ["Ga", 0.5074, 0.0016, 0.0005], ["Ga", 0.6676, 0.3285, 0.9956], ["Ga", 0.8379, 0.6769, 0.998], ["Ga", 0.8407, 0.1684, 0.0002], ["N", 0.1679, 0.6667, 0.0147], ["N", 0.3409, 0.0039, 0.0144], ["N", 0.1746, 0.1774, 0.0144], ["N", 0.3414, 0.5061, 0.0119], ["N", 0.5013, 0.833, 0.0144], ["N", 0.5075, 0.3331, 0.0146], ["N", 0.6719, 0.6669, 0.0146], ["N", 0.836, 0.0002, 0.0149], ["N", 0.6731, 0.1686, 0.0137], ["N", 0.8327, 0.5034, 0.011], ["N", 0.0035, 0.8389, 0.0151], ["N", 0.0087, 0.3372, 0.0141], ["Ga", 0.167, 0.6655, 0.0572], ["Ga", 0.3355, 0.0017, 0.0572], ["Ga", 0.1686, 0.1697, 0.0569], ["Ga", 0.3341, 0.5004, 0.0555], ["Ga", 0.4993, 0.8329, 0.0569], ["Ga", 0.502, 0.3336, 0.0565], ["Ga", 0.6673, 0.6659, 0.0569], ["Ga", 0.8333, 0.0004, 0.0573], ["Ga", 0.6676, 0.1678, 0.0563], ["Ga", 0.8319, 0.5, 0.0553], ["Ga", 0.999, 0.8333, 0.0574], ["Ga", 0.002, 0.3338, 0.0564], ["N", 0.0, 0.5, 0.0708], ["N", 0.1667, 0.8333, 0.0708], ["N", 0.0, 0.0, 0.0708], ["N", 0.1667, 0.3333, 0.0708], ["N", 0.3333, 0.6667, 0.0708], ["N", 0.3333, 0.1667, 0.0708], ["N", 0.5, 0.5, 0.0708], ["N", 0.6667, 0.8333, 0.0708], ["N", 0.5, 0.0, 0.0708], ["N", 0.6667, 0.3333, 0.0708], ["N", 0.8333, 0.6667, 0.0708], ["N", 0.8333, 0.1667, 0.0708], ["Ga", 0.0, 0.5, 0.1137], ["Ga", 0.1667, 0.8333, 0.1137], ["Ga", 0.0, 0.0, 0.1137], ["Ga", 0.1667, 0.3333, 0.1137], ["Ga", 0.3333, 0.6667, 0.1137], ["Ga", 0.3333, 0.1667, 0.1137], ["Ga", 0.5, 0.5, 0.1137], ["Ga", 0.6667, 0.8333, 0.1137], ["Ga", 0.5, 0.0, 0.1137], ["Ga", 0.6667, 0.3333, 0.1137], ["Ga", 0.8333, 0.6667, 0.1137], ["Ga", 0.8333, 0.1667, 0.1137], ["N", 0.1667, 0.6667, 0.1277], ["N", 0.3333, 1.0, 0.1277], ["N", 0.1667, 0.1667, 0.1277], ["N", 0.3333, 0.5, 0.1277], ["N", 0.5, 0.8333, 0.1277], ["N", 0.5, 0.3333, 0.1277], ["N", 0.6667, 0.6667, 0.1277], ["N", 0.8333, 1.0, 0.1277], ["N", 0.6667, 0.1667, 0.1277], ["N", 0.8333, 0.5, 0.1277], ["N", 0.0, 0.8333, 0.1277], ["N", 1.0, 0.3333, 0.1277], ["Ga", 0.1667, 0.6667, 0.1705], ["Ga", 0.3333, 1.0, 0.1705], ["Ga", 0.1667, 0.1667, 0.1705], ["Ga", 0.3333, 0.5, 0.1705], ["Ga", 0.5, 0.8333, 0.1705], ["Ga", 0.5, 0.3333, 0.1705], ["Ga", 0.6667, 0.6667, 0.1705], ["Ga", 0.8333, 1.0, 0.1705], ["Ga", 0.6667, 0.1667, 0.1705], ["Ga", 0.8333, 0.5, 0.1705], ["Ga", 0.0, 0.8333, 0.1705], ["Ga", 1.0, 0.3333, 0.1705], ["N", 0.0, 0.5, 0.1845], ["N", 0.1667, 0.8333, 0.1845], ["N", 0.0, 0.0, 0.1845], ["N", 0.1667, 0.3333, 0.1845], ["N", 0.3333, 0.6667, 0.1845], ["N", 0.3333, 0.1667, 0.1845], ["N", 0.5, 0.5, 0.1845], ["N", 0.6667, 0.8333, 0.1845], ["N", 0.5, 0.0, 0.1845], ["N", 0.6667, 0.3333, 0.1845], ["N", 0.8333, 0.6667, 0.1845], ["N", 0.8333, 0.1667, 0.1845], ["Ga", 0.0, 0.5, 0.2273], ["Ga", 0.1667, 0.8333, 0.2273], ["Ga", 0.0, 0.0, 0.2273], ["Ga", 0.1667, 0.3333, 0.2273], ["Ga", 0.3333, 0.6667, 0.2273], ["Ga", 0.3333, 0.1667, 0.2273], ["Ga", 0.5, 0.5, 0.2273], ["Ga", 0.6667, 0.8333, 0.2273], ["Ga", 0.5, 0.0, 0.2273], ["Ga", 0.6667, 0.3333, 0.2273], ["Ga", 0.8333, 0.6667, 0.2273], ["Ga", 0.8333, 0.1667, 0.2273], ["N", 0.1667, 0.6667, 0.2413], ["N", 0.3333, 1.0, 0.2413], ["N", 0.1667, 0.1667, 0.2413], ["N", 0.3333, 0.5, 0.2413], ["N", 0.5, 0.8333, 0.2413], ["N", 0.5, 0.3333, 0.2413], ["N", 0.6667, 0.6667, 0.2413], ["N", 0.8333, 1.0, 0.2413], ["N", 0.6667, 0.1667, 0.2413], ["N", 0.8333, 0.5, 0.2413], ["N", 0.0, 0.8333, 0.2413], ["N", 1.0, 0.3333, 0.2413], ["H", 0.3333, 1.0, 0.2637], ["H", 0.1667, 0.1667, 0.2637], ["H", 0.3333, 0.5, 0.2637], ["H", 0.5, 0.8333, 0.2637], ["H", 0.6667, 0.6667, 0.2637], ["H", 0.6667, 0.1667, 0.2637], ["H", 0.8333, 0.5, 0.2637], ["H", 0.0, 0.8333, 0.2637], ["H", 1.0, 0.3333, 0.2637], ["Al", 0.4658, 0.6693, 0.8817], ["Al", 0.8755, 0.7682, 0.8236], ["O", 0.635, 0.9843, 0.7994], ["O", 0.3644, 0.3489, 0.7055], ["O", 0.6448, 0.8043, 0.9626], ["N", 0.4948, 0.0982, 0.846], ["O", 0.6728, 0.4132, 0.8614], ["O", 0.706, 0.6359, 0.8118], ["O", 0.51, 0.9735, 0.9597], ["O", 0.3623, 0.8544, 0.8073], ["Ti", 0.8215, 0.2729, 0.9358], ["Ti", 0.254, 0.8013, 0.9361], ["O", 0.5329, 0.5775, 0.8611], ["Ti", 0.7436, 0.7736, 0.9281], ["N", 0.584, 0.5504, 0.7507], ["O", 0.7083, 0.5016, 0.7], ["Ti", 0.0269, 0.1767, 0.9387], ["O", 0.1599, 0.8489, 0.9642], ["O", 0.8286, 0.1907, 0.6571], ["O", 0.2928, 0.0838, 0.8004], ["O", 0.8973, 0.9244, 0.8092], ["Al", 0.5666, 0.2872, 0.8326], ["N", 0.3947, 0.7478, 0.8551], ["N", 0.0941, 0.8943, 0.9105], ["O", 0.7153, 0.3737, 0.7512], ["O", 0.3249, 0.1288, 0.654], ["N", 0.1306, 0.1934, 0.9038], ["Ti", 0.5553, 0.5308, 0.712], ["O", 0.3994, 0.7446, 0.7556], ["O", 0.0035, 0.4891, 0.9603], ["N", 0.5831, 0.7969, 0.9094], ["Ti", 0.3302, 0.9979, 0.6745], ["O", 0.9846, 0.5241, 0.6522], ["O", 0.1637, 0.1634, 0.75], ["O", 0.9155, 0.345, 0.8327], ["N", 0.1276, 0.558, 0.7928], ["O", 0.8076, 0.6278, 0.6512], ["Al", 0.3401, 0.97, 0.7844], ["N", 0.7314, 0.8915, 0.7594], ["N", 0.2798, 0.7857, 0.7018], ["Ti", 0.3159, 0.4512, 0.6773], ["Ti", 0.8643, 0.7691, 0.6796], ["O", 0.1854, 0.5081, 0.8413], ["O", 0.5553, 0.173, 0.7055], ["N", 0.4795, 0.3689, 0.8111], ["O", 0.6211, 0.8182, 0.6563], ["Ti", 0.3533, 0.034, 0.8774], ["O", 0.6811, 0.9661, 0.8551], ["O", 0.9931, 0.3458, 0.9145], ["Ti", 0.8621, 0.4695, 0.8383], ["O", 0.9848, 0.5655, 0.869], ["O", 0.2496, 0.0189, 0.7106], ["N", 0.701, 0.123, 0.911], ["Ti", 0.8703, 0.54, 0.7286], ["N", 0.4251, 0.6228, 0.704], ["O", 0.2135, 0.8255, 0.8648], ["Ti", 0.4996, 0.3173, 0.9412], ["O", 0.18, 0.8498, 0.7662], ["Ti", 0.1471, 0.8063, 0.7238], ["Al", 0.5619, 0.2105, 0.7434], ["Al", 0.6042, 0.4971, 0.8839], ["O", 0.4389, 0.6197, 0.8051], ["O", 0.3912, 0.9212, 0.9113], ["Al", 0.2956, 0.1892, 0.725], ["O", 0.9473, 0.9212, 0.6563], ["O", 0.4525, 0.3985, 0.9066], ["N", 0.1855, 0.358, 0.9525], ["Ti", 0.5639, 0.9057, 0.7539], ["Ti", 0.5283, 0.951, 0.8348], ["N", 0.9861, 0.7199, 0.6996], ["Ti", 0.2691, 0.6074, 0.7301], ["Ti", 0.0527, 0.6658, 0.7798], ["N", 0.3212, 0.6951, 0.956], ["O", 0.1362, 0.3381, 0.6551], ["O", 0.9843, 0.2286, 0.7115], ["Ti", 0.7194, 0.9806, 0.894], ["N", 0.6523, 0.2829, 0.9531], ["N", 0.2878, 0.537, 0.899], ["Ti", 0.985, 0.3312, 0.6821], ["Al", 0.7419, 0.737, 0.7482], ["O", 0.355, 0.1864, 0.9611], ["N", 0.06, 0.6071, 0.7399], ["Ti", 0.6514, 0.1671, 0.6744], ["Al", 0.8065, 0.4802, 0.6699], ["Ti", 0.0457, 0.7528, 0.8805], ["O", 0.7353, 0.7448, 0.7088], ["O", 0.3215, 0.6758, 0.6524], ["Al", 0.2803, 0.3709, 0.9112], ["O", 0.729, 0.6335, 0.9052], ["N", 0.8698, 0.1723, 0.9599], ["Al", 0.0365, 0.8869, 0.9479], ["O", 0.4246, 0.2409, 0.7525], ["O", 0.5437, 0.4783, 0.9612], ["Ti", 0.1676, 0.6662, 0.6708], ["N", 0.5026, 0.0094, 0.6571], ["O", 0.4585, 0.1683, 0.9077], ["N", 0.8662, 0.9511, 0.9099], ["N", 0.8519, 0.6478, 0.7605], ["Ti", 0.0601, 0.0163, 0.8871], ["O", 0.2002, 0.4389, 0.7467], ["O", 0.1354, 0.659, 0.9122], ["O", 0.717, 0.3776, 0.8084], ["Ti", 0.4936, 0.7993, 0.6831], ["Ti", 0.1345, 0.4924, 0.9352], ["Ti", 0.2115, 0.6201, 0.873], ["Al", 0.5101, 0.8167, 0.945], ["Ti", 0.3132, 0.6631, 0.8151], ["O", 0.2309, 0.0819, 0.8657], ["Ti", 0.0666, 0.3732, 0.8082], ["O", 0.952, 0.8255, 0.8592], ["O", 0.1945, 0.8411, 0.6519], ["O", 0.5814, 0.9277, 0.7131], ["Ti", 0.6855, 0.4912, 0.779], ["Ti", 0.0634, 0.2534, 0.7492], ["O", 0.148, 0.5085, 0.6935], ["Al", 0.5382, 0.091, 0.929], ["O", 0.6756, 0.3239, 0.6519], ["O", 0.197, 0.3122, 0.8025], ["N", 0.9415, 0.2092, 0.7805], ["O", 0.4946, 0.0442, 0.761], ["Al", 0.5285, 0.5487, 0.8225], ["O", 0.8578, 0.3873, 0.6968], ["O", 0.0414, 0.0377, 0.9624], ["N", 0.453, 0.486, 0.6545], ["Ti", 0.3164, 0.2475, 0.7895], ["O", 0.8661, 0.7534, 0.9589], ["O", 0.947, 0.6512, 0.8161], ["Ti", 0.8143, 0.0098, 0.7916]]}, "definitions": "The barrier for holes is the channel's valence edge less the insulator's, and that for electrons is the insulator's conduction edge less the channel's. By our own rule, the glass's valence edge passes over one filled level for every 20 anions, which in oxides usually puts it 0.2 to 0.7 eV under the highest, and with nitrogen can put it further. Its conduction edge passes over up to as many empty levels that are spread over fewer than ten atoms.", "run_times": ["r²SCAN and HSE06 on the channel's crystal (4 atoms): 11 s on 16 vCPUs (Intel Xeon).", "melt, quench and vibrations of the glass with PET-MAD, 6 runs (112 atoms): 1,492 to 2,085 s each on 4 vCPUs (AMD EPYC, Intel Xeon).", "r²SCAN relaxation of the glass in the DFT code, 6 runs (112 atoms): 224 to 932 s each on 16 vCPUs (Intel Xeon).", "levels of the glass in the DFT code, once with HSE06 and twice with dielectric-dependent PBE0, 6 runs (112 atoms): 419 to 773 s each on 16 vCPUs (Intel Xeon).", "melt and quench of the insulator on the channel with PET-MAD, 10 runs (296 atoms): 1,299 to 1,741 s each on 16 vCPUs (AMD EPYC).", "r²SCAN relaxation of the stack in the DFT code, 10 runs (386 atoms): 446 to 1,219 s each on 16 vCPUs (Intel Xeon)."]}